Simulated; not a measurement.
{"material": "amorphous Hf₀.₈Si₀.₂O₂ on Ge", "family": "amorphous insulators on silicon, germanium and other cubic channels", "design": {"channel": "Ge", "host": "Hf", "guest": "Si", "share": 0.2, "nitrogen": 0}, "what": "one periodic stack of amorphous Hf₀.₈Si₀.₂O₂ and Ge(001), with two interfaces", "formula": "Hf32Ge88O96Si8", "method": "A stack is periodic, with two abrupt interfaces on Ge(001), and has no native oxide, interlayer, hydrogen or fixed charge. The insulator has just enough extra anions to take the electrons of the faces' cut bonds. The insulator was melted and quenched between the faces by the learned potential PET-MAD, with every mass set to 25 u, under restraints that keep the channel whole, its back bonds free of anions, the anions apart and the film unpolarised. Then r²SCAN relaxed it for up to about eight steps at one k-point, with the channel's inner planes held, and lined up the two sides by the potentials at their atoms. The insulator's edges are medians over 6 cells of the glass alone, which PET-MAD quenched and r²SCAN relaxed. They are from PBE0 with 1/ε∞ of exact exchange, in one snapshot of PET-MAD's zero-point and 300 K vibrations. The channel's edges are HSE06's at r²SCAN's lattice, with the valence edge raised as spin–orbit coupling raises r²SCAN's. The code is our DFT code, but for the channel's lattice and spin–orbit shift and the glass's ε∞, which are VASP's.", "check_against_measurements": {"summary": "This method failed its check, against internal photoemission from one group on 12 channels and photoemission from seven groups on silicon. Between channels, a change in the insulator's conduction edge over the channel's valence edge was 0.68 eV off (root mean square), where 0.5 was allowed and predicting no change gives 0.70. A change of insulator was 0.69 eV off for electrons, against 0.64, and 0.87 for holes, against 0.92. Without silica, both were about twice as far off as predicting no change. Against internal photoemission, the conduction edges of insulators other than silica lay 0.5 eV too low on silicon, on average, and 0.5 eV too high on germanium. Barriers for holes were 0.7 eV too high on average, and Al₂O₃'s and HfO₂'s on silicon 0.9 to 2.3 eV too high. Nine of the alloy channels weren't compared, SiGe among them. The channel's gap, which the barrier for electrons subtracts, is unchecked, as are the density, the permittivity and the bonds.", "properties": {}}, "caveats": ["The potential feels no long-range field, and it sets where the ions near the interface end up, and so the interface's dipole. Melting eight pairs again in r²SCAN moved their mean barriers by up to 0.7 eV, and the standard errors leave that out.", "A stack has a gap if r²SCAN gives it over 0.3 eV at its one k-point. The others are averaged in, and the mean is unsound if they are the majority.", "By our own rule, a cell is partly crystallised if its cations' strongest Bragg peak is over half a perfect crystal's. Glassy ones have 0.15 to 0.4 of it, and some lie between.", "The hybrid's gaps of these glasses can miss those of real films by about 2 eV either way. Silica's is 9.9 eV against a measured 8.9 (Afanas'ev and Stesmans, 2000)."], "against_photoemission": "This very pair wasn't compared. In the check's HfO₂ on Ge, the insulator's conduction edge over the channel's valence edge is 0.52 eV above one group's measured value, and the barrier for holes is within 0.1 eV of what follows from that group's gap of the insulator. This design may miss by another amount.", "this_stack": {"electron_barrier_ev": 2.916, "hole_barrier_ev": 3.065, "r2scan_gap_at_one_k_point_ev": 0.794}, "mean_of_all_stacks": {"electron_barrier_ev": 2.839, "hole_barrier_ev": 3.141, "percent_with_a_gap": 90.0}, "partly_crystallised": false, "strongest_bragg_peak_of_the_cations": 0.243, "mean_atom_of_the_channel_faces": {"bonds_to_insulator_anions": 2.062, "bonds_to_insulator_cations": 0.0, "bonds_along_the_face": 0.0, "share_with_under_four_bonds": 0.0}, "largest_force_left_ev_angstrom": 0.089, "quench_ps": 13.8, "structure_from_learned_potential": {"lattice_angstrom": [[11.361, 0.0, 0.0], [0.0, 11.361, 0.0], [0.0, 0.0, 30.721]], "sites_fractional": [["Ge", 0.9743, 0.9756, 0.4678], ["Ge", 0.2693, 0.2889, 0.4719], ["Ge", 0.9743, 0.4813, 0.4552], ["Ge", 0.2581, 0.7982, 0.4729], ["Ge", 0.4694, 0.9984, 0.4639], ["Ge", 0.7737, 0.2766, 0.4588], ["Ge", 0.4953, 0.4852, 0.4695], ["Ge", 0.7631, 0.7745, 0.4573], ["Ge", 0.1306, 0.3773, 0.4172], ["Ge", 0.3587, 0.1358, 0.4196], ["Ge", 0.1213, 0.8828, 0.4185], ["Ge", 0.3728, 0.6367, 0.4274], ["Ge", 0.6234, 0.3798, 0.4164], ["Ge", 0.8803, 0.1256, 0.4185], ["Ge", 0.6189, 0.8905, 0.4175], ["Ge", 0.8689, 0.6287, 0.4131], ["Ge", 0.0067, 0.2485, 0.3713], ["Ge", 0.2469, 0.004, 0.3712], ["Ge", 0.0034, 0.7513, 0.3708], ["Ge", 0.2552, 0.5086, 0.3735], ["Ge", 0.4968, 0.2491, 0.3722], ["Ge", 0.7511, 0.0057, 0.371], ["Ge", 0.4986, 0.7509, 0.3739], ["Ge", 0.7464, 0.5012, 0.369], ["Ge", 0.125, 0.125, 0.3236], ["Ge", 0.375, 0.375, 0.3236], ["Ge", 0.125, 0.625, 0.3236], ["Ge", 0.375, 0.875, 0.3236], ["Ge", 0.625, 0.125, 0.3236], ["Ge", 0.875, 0.375, 0.3236], ["Ge", 0.625, 0.625, 0.3236], ["Ge", 0.875, 0.875, 0.3236], ["Ge", 0.0, 0.0, 0.2774], ["Ge", 0.25, 0.25, 0.2774], ["Ge", 0.0, 0.5, 0.2774], ["Ge", 0.25, 0.75, 0.2774], ["Ge", 0.5, 0.0, 0.2774], ["Ge", 0.75, 0.25, 0.2774], ["Ge", 0.5, 0.5, 0.2774], ["Ge", 0.75, 0.75, 0.2774], ["Ge", 0.125, 0.375, 0.2311], ["Ge", 0.375, 0.125, 0.2311], ["Ge", 0.125, 0.875, 0.2311], ["Ge", 0.375, 0.625, 0.2311], ["Ge", 0.625, 0.375, 0.2311], ["Ge", 0.875, 0.125, 0.2311], ["Ge", 0.625, 0.875, 0.2311], ["Ge", 0.875, 0.625, 0.2311], ["Ge", 0.0, 0.25, 0.1849], ["Ge", 0.25, 0.0, 0.1849], ["Ge", 0.0, 0.75, 0.1849], ["Ge", 0.25, 0.5, 0.1849], ["Ge", 0.5, 0.25, 0.1849], ["Ge", 0.75, 0.0, 0.1849], ["Ge", 0.5, 0.75, 0.1849], ["Ge", 0.75, 0.5, 0.1849], ["Ge", 0.125, 0.125, 0.1387], ["Ge", 0.375, 0.375, 0.1387], ["Ge", 0.125, 0.625, 0.1387], ["Ge", 0.375, 0.875, 0.1387], ["Ge", 0.625, 0.125, 0.1387], ["Ge", 0.875, 0.375, 0.1387], ["Ge", 0.625, 0.625, 0.1387], ["Ge", 0.875, 0.875, 0.1387], ["Ge", 0.0017, 0.9959, 0.0931], ["Ge", 0.2542, 0.2472, 0.0915], ["Ge", 0.9978, 0.5051, 0.0898], ["Ge", 0.2545, 0.7453, 0.0926], ["Ge", 0.4987, 0.0028, 0.0936], ["Ge", 0.7547, 0.2447, 0.091], ["Ge", 0.5043, 0.4981, 0.0927], ["Ge", 0.7556, 0.7428, 0.0934], ["Ge", 0.1198, 0.3677, 0.0476], ["Ge", 0.3931, 0.1338, 0.0441], ["Ge", 0.1382, 0.8796, 0.0495], ["Ge", 0.3715, 0.6123, 0.0467], ["Ge", 0.6403, 0.3843, 0.0475], ["Ge", 0.8666, 0.1025, 0.0452], ["Ge", 0.6175, 0.8619, 0.0547], ["Ge", 0.8813, 0.6394, 0.0412], ["Ge", 0.0169, 0.2121, 0.0058], ["Ge", 0.2576, 0.0086, 0.0034], ["Ge", 0.0066, 0.7859, 0.9991], ["Ge", 0.2677, 0.4667, 0.0021], ["Ge", 0.508, 0.2821, 0.999], ["Ge", 0.7203, 0.9775, 0.0028], ["Ge", 0.4816, 0.7603, 0.0065], ["Ge", 0.7706, 0.4932, 0.9968], ["O", 0.6161, 0.6091, 0.8757], ["Hf", 0.9253, 0.2182, 0.6552], ["O", 0.8634, 0.0733, 0.6302], ["O", 0.7213, 0.8267, 0.6479], ["O", 0.0438, 0.6962, 0.5882], ["O", 0.5116, 0.0976, 0.5053], ["Hf", 0.6024, 0.2796, 0.6316], ["Hf", 0.202, 0.0533, 0.6628], ["O", 0.3142, 0.7801, 0.8869], ["O", 0.5858, 0.2849, 0.9467], ["O", 0.4449, 0.5058, 0.7817], ["O", 0.9659, 0.7554, 0.6669], ["O", 0.1831, 0.7212, 0.6634], ["O", 0.5399, 0.6828, 0.5712], ["Hf", 0.1531, 0.1457, 0.9189], ["O", 0.5493, 0.3122, 0.7614], ["Hf", 0.0339, 0.8695, 0.5658], ["O", 0.8709, 0.7406, 0.9121], ["O", 0.614, 0.0768, 0.9815], ["O", 0.6974, 0.54, 0.9473], ["O", 0.8467, 0.1003, 0.7324], ["Hf", 0.5743, 0.6152, 0.8103], ["Hf", 0.8407, 0.4678, 0.6937], ["O", 0.9096, 0.5326, 0.6358], ["O", 0.7348, 0.8861, 0.9553], ["O", 0.0945, 0.3337, 0.7721], ["O", 0.743, 0.892, 0.7464], ["O", 0.7209, 0.4664, 0.7426], ["O", 0.7597, 0.6207, 0.5705], ["O", 0.3412, 0.9303, 0.6487], ["O", 0.927, 0.3183, 0.7117], ["O", 0.6425, 0.4455, 0.8228], ["O", 0.3272, 0.3675, 0.7337], ["O", 0.9664, 0.534, 0.9084], ["Hf", 0.61, 0.1219, 0.9177], ["O", 0.1972, 0.4533, 0.674], ["Hf", 0.3655, 0.7588, 0.6686], ["O", 0.4637, 0.2505, 0.6702], ["O", 0.9834, 0.2058, 0.9493], ["O", 0.9553, 0.9142, 0.9726], ["Hf", 0.4355, 0.5373, 0.5784], ["O", 0.6092, 0.2312, 0.8654], ["Hf", 0.1849, 0.306, 0.5858], ["O", 0.8773, 0.3913, 0.9793], ["O", 0.6726, 0.71, 0.497], ["O", 0.1319, 0.9121, 0.7059], ["O", 0.1282, 0.4853, 0.5909], ["O", 0.4084, 0.6991, 0.8102], ["Hf", 0.662, 0.7631, 0.7099], ["O", 0.372, 0.8659, 0.9914], ["O", 0.6018, 0.0675, 0.7282], ["O", 0.3822, 0.5896, 0.7047], ["O", 0.3183, 0.2253, 0.9049], ["O", 0.2372, 0.5254, 0.856], ["Hf", 0.079, 0.5717, 0.6463], ["O", 0.2368, 0.6043, 0.7713], ["O", 0.4744, 0.0261, 0.8939], ["Hf", 0.0017, 0.1925, 0.7539], ["Hf", 0.8801, 0.9288, 0.9129], ["Hf", 0.1594, 0.4646, 0.7397], ["O", 0.3865, 0.3737, 0.9854], ["O", 0.4561, 0.4367, 0.8936], ["Hf", 0.3809, 0.4215, 0.6688], ["O", 0.3133, 0.5674, 0.5337], ["O", 0.7238, 0.2054, 0.5052], ["Si", 0.6242, 0.1396, 0.534], ["Hf", 0.6195, 0.4157, 0.8912], ["O", 0.0466, 0.5518, 0.4978], ["Hf", 0.9496, 0.3669, 0.919], ["Hf", 0.8329, 0.6971, 0.6229], ["Si", 0.0861, 0.8275, 0.6678], ["O", 0.8693, 0.8534, 0.5846], ["O", 0.2382, 0.163, 0.6171], ["Hf", 0.261, 0.9452, 0.76], ["O", 0.1717, 0.8575, 0.809], ["Si", 0.6723, 0.3732, 0.7768], ["O", 0.5714, 0.5128, 0.5221], ["Hf", 0.4836, 0.0376, 0.6819], ["Si", 0.3814, 0.6491, 0.7559], ["Si", 0.6449, 0.6368, 0.5407], ["Si", 0.0018, 0.6697, 0.9098], ["Hf", 0.234, 0.6912, 0.8379], ["O", 0.0307, 0.9965, 0.5208], ["O", 0.1689, 0.7819, 0.5228], ["O", 0.585, 0.2352, 0.5704], ["O", 0.8761, 0.8574, 0.4838], ["O", 0.0119, 0.5358, 0.7113], ["O", 0.029, 0.0207, 0.8982], ["O", 0.7656, 0.3242, 0.6543], ["O", 0.5359, 0.4469, 0.6315], ["O", 0.3697, 0.8983, 0.4904], ["O", 0.0763, 0.7134, 0.8695], ["O", 0.6836, 0.0213, 0.5531], ["Hf", 0.1473, 0.6047, 0.5435], ["O", 0.5222, 0.854, 0.6862], ["O", 0.5389, 0.6845, 0.7475], ["O", 0.6081, 0.0799, 0.6383], ["O", 0.1546, 0.1365, 0.9903], ["O", 0.8732, 0.3828, 0.4804], ["O", 0.7192, 0.0413, 0.8037], ["O", 0.5257, 0.7602, 0.9487], ["O", 0.7235, 0.7024, 0.7967], ["O", 0.3655, 0.6301, 0.6246], ["O", 0.2234, 0.5003, 0.9498], ["O", 0.1139, 0.3163, 0.8984], ["Si", 0.4201, 0.365, 0.7741], ["O", 0.3701, 0.2912, 0.8154], ["O", 0.7705, 0.2772, 0.7881], ["Hf", 0.2816, 0.4094, 0.8984], ["O", 0.3213, 0.0684, 0.7126], ["Hf", 0.7581, 0.8621, 0.8165], ["O", 0.75, 0.6302, 0.6817], ["O", 0.2629, 0.9992, 0.944], ["O", 0.0658, 0.1471, 0.6912], ["O", 0.8119, 0.3288, 0.8829], ["O", 0.2005, 0.2719, 0.5225], ["Hf", 0.684, 0.7181, 0.919], ["Hf", 0.7397, 0.9737, 0.6106], ["Hf", 0.7904, 0.1857, 0.8414], ["O", 0.2084, 0.0814, 0.8582], ["O", 0.0981, 0.9214, 0.6251], ["O", 0.399, 0.3701, 0.4865], ["O", 0.9517, 0.1407, 0.8203], ["O", 0.1206, 0.0619, 0.7736], ["O", 0.9109, 0.8976, 0.8433], ["O", 0.3758, 0.0186, 0.8005], ["O", 0.7724, 0.0734, 0.8981], ["Hf", 0.3735, 0.1376, 0.8469], ["O", 0.0238, 0.282, 0.611], ["O", 0.6789, 0.8437, 0.8728], ["Si", 0.7281, 0.04, 0.7487], ["Hf", 0.392, 0.8851, 0.9236], ["Hf", 0.0675, 0.9932, 0.8317], ["O", 0.3335, 0.7876, 0.736], ["O", 0.0672, 0.7027, 0.9561], ["O", 0.3348, 0.3903, 0.6051]]}, "structure_after_r2scan": {"lattice_angstrom": [[11.361, 0.0, 0.0], [0.0, 11.361, 0.0], [0.0, 0.0, 30.721]], "sites_fractional": [["Ge", 0.9716, 0.9729, 0.4652], ["Ge", 0.2663, 0.2846, 0.4678], ["Ge", 0.9724, 0.4789, 0.4531], ["Ge", 0.2567, 0.7961, 0.4693], ["Ge", 0.4683, 0.9961, 0.4606], ["Ge", 0.7707, 0.2752, 0.4565], ["Ge", 0.4894, 0.4831, 0.4669], ["Ge", 0.7602, 0.771, 0.4551], ["Ge", 0.128, 0.3771, 0.4152], ["Ge", 0.3577, 0.1327, 0.4173], ["Ge", 0.119, 0.8816, 0.4166], ["Ge", 0.3704, 0.6352, 0.4267], ["Ge", 0.6211, 0.3807, 0.4154], ["Ge", 0.8779, 0.1252, 0.4174], ["Ge", 0.619, 0.8889, 0.4162], ["Ge", 0.8674, 0.6266, 0.4122], ["Ge", 0.0053, 0.2468, 0.3701], ["Ge", 0.2454, 0.0021, 0.3694], ["Ge", 0.0016, 0.7494, 0.3696], ["Ge", 0.2545, 0.5079, 0.3722], ["Ge", 0.4965, 0.2485, 0.371], ["Ge", 0.7506, 0.0046, 0.3697], ["Ge", 0.4977, 0.7498, 0.3729], ["Ge", 0.7458, 0.4994, 0.3678], ["Ge", 0.125, 0.125, 0.3236], ["Ge", 0.375, 0.375, 0.3236], ["Ge", 0.125, 0.625, 0.3236], ["Ge", 0.375, 0.875, 0.3236], ["Ge", 0.625, 0.125, 0.3236], ["Ge", 0.875, 0.375, 0.3236], ["Ge", 0.625, 0.625, 0.3236], ["Ge", 0.875, 0.875, 0.3236], ["Ge", 0.0, 0.0, 0.2774], ["Ge", 0.25, 0.25, 0.2774], ["Ge", 0.0, 0.5, 0.2774], ["Ge", 0.25, 0.75, 0.2774], ["Ge", 0.5, 0.0, 0.2774], ["Ge", 0.75, 0.25, 0.2774], ["Ge", 0.5, 0.5, 0.2774], ["Ge", 0.75, 0.75, 0.2774], ["Ge", 0.125, 0.375, 0.2311], ["Ge", 0.375, 0.125, 0.2311], ["Ge", 0.125, 0.875, 0.2311], ["Ge", 0.375, 0.625, 0.2311], ["Ge", 0.625, 0.375, 0.2311], ["Ge", 0.875, 0.125, 0.2311], ["Ge", 0.625, 0.875, 0.2311], ["Ge", 0.875, 0.625, 0.2311], ["Ge", 0.0, 0.25, 0.1849], ["Ge", 0.25, 0.0, 0.1849], ["Ge", 0.0, 0.75, 0.1849], ["Ge", 0.25, 0.5, 0.1849], ["Ge", 0.5, 0.25, 0.1849], ["Ge", 0.75, 0.0, 0.1849], ["Ge", 0.5, 0.75, 0.1849], ["Ge", 0.75, 0.5, 0.1849], ["Ge", 0.125, 0.125, 0.1387], ["Ge", 0.375, 0.375, 0.1387], ["Ge", 0.125, 0.625, 0.1387], ["Ge", 0.375, 0.875, 0.1387], ["Ge", 0.625, 0.125, 0.1387], ["Ge", 0.875, 0.375, 0.1387], ["Ge", 0.625, 0.625, 0.1387], ["Ge", 0.875, 0.875, 0.1387], ["Ge", 0.001, 0.9948, 0.0922], ["Ge", 0.2545, 0.2471, 0.0908], ["Ge", 0.9981, 0.5045, 0.0892], ["Ge", 0.2547, 0.7449, 0.0921], ["Ge", 0.4976, 0.0036, 0.0933], ["Ge", 0.7562, 0.2429, 0.0911], ["Ge", 0.5046, 0.4975, 0.0916], ["Ge", 0.7549, 0.7426, 0.0937], ["Ge", 0.1207, 0.3679, 0.0455], ["Ge", 0.391, 0.1313, 0.0419], ["Ge", 0.1363, 0.8764, 0.0476], ["Ge", 0.37, 0.6107, 0.0441], ["Ge", 0.6431, 0.3814, 0.0466], ["Ge", 0.8661, 0.1019, 0.0429], ["Ge", 0.6173, 0.8623, 0.0544], ["Ge", 0.8785, 0.6396, 0.0401], ["Ge", 0.0175, 0.2117, 0.0045], ["Ge", 0.255, 0.0059, 0.0017], ["Ge", 0.0057, 0.7801, 0.997], ["Ge", 0.2681, 0.4621, 0.9983], ["Ge", 0.5102, 0.28, 0.9986], ["Ge", 0.7177, 0.974, 0.0012], ["Ge", 0.4803, 0.7625, 0.0061], ["Ge", 0.772, 0.4914, 0.9953], ["O", 0.6094, 0.6054, 0.8744], ["Hf", 0.9189, 0.2147, 0.6504], ["O", 0.8552, 0.0708, 0.6251], ["O", 0.7131, 0.8227, 0.6446], ["O", 0.044, 0.6922, 0.5843], ["O", 0.5068, 0.0983, 0.5014], ["Hf", 0.5969, 0.2731, 0.6285], ["Hf", 0.1938, 0.049, 0.6591], ["O", 0.3171, 0.7777, 0.8842], ["O", 0.5846, 0.2812, 0.9451], ["O", 0.4383, 0.5015, 0.7792], ["O", 0.9576, 0.7506, 0.6628], ["O", 0.1747, 0.7166, 0.6607], ["O", 0.5413, 0.6764, 0.5692], ["Hf", 0.1469, 0.14, 0.9167], ["O", 0.5384, 0.3046, 0.7612], ["Hf", 0.027, 0.8625, 0.5628], ["O", 0.8687, 0.7318, 0.9106], ["O", 0.6088, 0.0676, 0.9782], ["O", 0.6952, 0.5362, 0.946], ["O", 0.8375, 0.0932, 0.73], ["Hf", 0.5664, 0.6112, 0.8087], ["Hf", 0.8325, 0.462, 0.6906], ["O", 0.9035, 0.5285, 0.6328], ["O", 0.7392, 0.8775, 0.9555], ["O", 0.0838, 0.3286, 0.768], ["O", 0.7351, 0.8839, 0.7437], ["O", 0.7104, 0.4563, 0.7388], ["O", 0.7594, 0.6128, 0.5659], ["O", 0.3338, 0.928, 0.6448], ["O", 0.9175, 0.3117, 0.7075], ["O", 0.6362, 0.4417, 0.8204], ["O", 0.319, 0.3617, 0.7324], ["O", 0.9688, 0.5286, 0.8998], ["Hf", 0.6041, 0.1184, 0.9154], ["O", 0.1909, 0.4478, 0.6717], ["Hf", 0.3571, 0.7572, 0.6651], ["O", 0.4586, 0.2423, 0.668], ["O", 0.9847, 0.2084, 0.948], ["O", 0.9629, 0.9054, 0.9671], ["Hf", 0.4328, 0.5343, 0.5771], ["O", 0.6023, 0.2268, 0.8631], ["Hf", 0.1808, 0.3026, 0.5824], ["O", 0.8822, 0.397, 0.9757], ["O", 0.6662, 0.7053, 0.4937], ["O", 0.1237, 0.9072, 0.7029], ["O", 0.1254, 0.4815, 0.5879], ["O", 0.4017, 0.6962, 0.8072], ["Hf", 0.6527, 0.7588, 0.7063], ["O", 0.3702, 0.8664, 0.9902], ["O", 0.5942, 0.0591, 0.7252], ["O", 0.3772, 0.5854, 0.7006], ["O", 0.3123, 0.2179, 0.9027], ["O", 0.2286, 0.5257, 0.852], ["Hf", 0.073, 0.5666, 0.6431], ["O", 0.2308, 0.6009, 0.7675], ["O", 0.4689, 0.0215, 0.8911], ["Hf", 0.9929, 0.1861, 0.7501], ["Hf", 0.8753, 0.9214, 0.9099], ["Hf", 0.1509, 0.4608, 0.7371], ["O", 0.3932, 0.3751, 0.9855], ["O", 0.4496, 0.4291, 0.8896], ["Hf", 0.3745, 0.412, 0.6675], ["O", 0.3146, 0.5561, 0.53], ["O", 0.7227, 0.1979, 0.5019], ["Si", 0.62, 0.1368, 0.5306], ["Hf", 0.6132, 0.4109, 0.8893], ["O", 0.048, 0.5475, 0.4954], ["Hf", 0.948, 0.3645, 0.9148], ["Hf", 0.8231, 0.6912, 0.6202], ["Si", 0.0779, 0.823, 0.6647], ["O", 0.8622, 0.8469, 0.5814], ["O", 0.234, 0.1611, 0.6147], ["Hf", 0.2541, 0.9419, 0.7568], ["O", 0.1663, 0.8538, 0.8057], ["Si", 0.6627, 0.3669, 0.7749], ["O", 0.5675, 0.5073, 0.519], ["Hf", 0.4757, 0.0354, 0.6783], ["Si", 0.3751, 0.6454, 0.7526], ["Si", 0.6428, 0.6297, 0.5373], ["Si", 1.0, 0.6635, 0.9084], ["Hf", 0.2296, 0.6926, 0.8358], ["O", 0.0273, 0.9913, 0.5183], ["O", 0.1689, 0.7765, 0.5187], ["O", 0.5817, 0.2335, 0.5667], ["O", 0.8759, 0.8521, 0.4807], ["O", 0.0039, 0.5299, 0.7082], ["O", 0.0189, 0.0217, 0.8947], ["O", 0.7591, 0.3213, 0.6495], ["O", 0.528, 0.4412, 0.63], ["O", 0.3704, 0.8934, 0.486], ["O", 0.0781, 0.7211, 0.8711], ["O", 0.6754, 0.0166, 0.5497], ["Hf", 0.1498, 0.6005, 0.5404], ["O", 0.5141, 0.8488, 0.6824], ["O", 0.5324, 0.6794, 0.745], ["O", 0.6017, 0.0763, 0.6347], ["O", 0.1532, 0.134, 0.988], ["O", 0.8711, 0.3805, 0.4781], ["O", 0.7117, 0.0336, 0.8015], ["O", 0.5249, 0.7596, 0.9482], ["O", 0.7162, 0.6962, 0.7957], ["O", 0.3564, 0.6365, 0.6183], ["O", 0.2209, 0.4802, 0.9449], ["O", 0.1066, 0.3063, 0.8908], ["Si", 0.4102, 0.3609, 0.7734], ["O", 0.3572, 0.2915, 0.8156], ["O", 0.7604, 0.2703, 0.7861], ["Hf", 0.2738, 0.3998, 0.8907], ["O", 0.3126, 0.0637, 0.7089], ["Hf", 0.7534, 0.8552, 0.8144], ["O", 0.7407, 0.6244, 0.6782], ["O", 0.2573, 0.9927, 0.9422], ["O", 0.0556, 0.1412, 0.6869], ["O", 0.8081, 0.3222, 0.8804], ["O", 0.2003, 0.269, 0.5191], ["Hf", 0.6818, 0.711, 0.9182], ["Hf", 0.7327, 0.9686, 0.607], ["Hf", 0.7851, 0.1793, 0.8392], ["O", 0.2042, 0.0723, 0.8561], ["O", 0.0905, 0.9162, 0.6218], ["O", 0.4004, 0.36, 0.4797], ["O", 0.9437, 0.1342, 0.8163], ["O", 0.1135, 0.0568, 0.7702], ["O", 0.9076, 0.8894, 0.84], ["O", 0.3697, 0.0173, 0.7969], ["O", 0.7652, 0.0675, 0.8959], ["Hf", 0.3681, 0.131, 0.8447], ["O", 0.0189, 0.2775, 0.6064], ["O", 0.6828, 0.8395, 0.8725], ["Si", 0.7197, 0.0316, 0.7466], ["Hf", 0.3898, 0.8823, 0.9223], ["Hf", 0.0614, 0.9899, 0.8289], ["O", 0.3275, 0.7842, 0.7328], ["O", 0.0592, 0.6815, 0.9569], ["O", 0.3288, 0.3871, 0.6035]]}, "definitions": "The barrier for holes is the channel's valence edge less the insulator's, and that for electrons is the insulator's conduction edge less the channel's. By our own rule, the glass's valence edge passes over one filled level for every 20 anions, which in oxides usually puts it 0.2 to 0.7 eV under the highest, and with nitrogen can put it further. Its conduction edge passes over up to as many empty levels that are spread over fewer than ten atoms.", "run_times": ["r²SCAN and HSE06 on the channel's crystal in our DFT code (8 atoms): 44 s on 16 vCPUs (Intel Xeon).", "melt, quench and vibrations of the glass with PET-MAD, 6 runs (105 atoms): 2,193 to 2,435 s each on 4 vCPUs (AMD EPYC).", "r²SCAN relaxation of the glass in our DFT code, 6 runs (105 atoms): 224 to 977 s each on 16 vCPUs (AMD EPYC, Intel Xeon).", "levels of the glass in our DFT code, once with HSE06 and twice with dielectric-dependent PBE0, 6 runs (105 atoms): 405 to 776 s each on 16 vCPUs (AMD EPYC, Intel Xeon).", "melt and quench of the insulator on the channel with PET-MAD, 10 runs (224 atoms): 587 to 1,553 s each on 16 vCPUs (AMD EPYC, Intel Xeon).", "r²SCAN relaxation of the stack in our DFT code, 10 runs (224 atoms): 301 to 826 s each on 16 vCPUs (AMD EPYC, Intel Xeon)."]}